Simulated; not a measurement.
{"formula": "BaH2", "space_group": "Pnma", "property": "large polarons", "method": {"name": "r²SCAN, by Fröhlich's model and Feynman's solution of it, from the band masses, the Born charges and the vibrations at Γ", "program": "dft", "known_error": "In our tests on six simple semiconductors and halides, the electrons' coupling lay within 20% of the value that follows from measurements in five (listed by Devreese, arXiv:cond-mat/0004497) and was half of it in CuCl (whose measured phonon we took from memory), and holes, edges of d or f bands and compounds of Pb, Bi or Po weren't tested."}, "notes": ["Masses are in electron masses, at the polar phonons' energy from each band edge, and α is the Fröhlich coupling. The model leaves out short-range forces, which can trap a carrier whatever its α.", "Here k is in the reciprocal vectors of the cell that is given.", "The remaining notes are on the crystal's structure and ground state.", "The gap in r²SCAN is typically 20 to 30% too narrow, by our tests."], "caution": "The crystal's structure or ground state is in some doubt; see the notes after the results.", "values": {"electron_frohlich_coupling": 1.54, "electron_polaron_binding_meV": 174, "electron_polaron_mass_m_e": null, "hole_frohlich_coupling": null, "hole_polaron_binding_meV": null, "hole_polaron_mass_m_e": null, "mean_longitudinal_polar_phonon_meV": 110}, "structure": {"cell": {"a": 6.806, "b": 4.147, "c": 7.867}, "sites": [["Ba", "4c", 0.2394, 0.25, 0.1136], ["H", "4c", 0.3545, 0.25, 0.4292], ["H", "4c", 0.4712, 0.25, 0.8197]], "relaxed_in": "r²SCAN", "starting_structure": "a measured one from the Crystallography Open Database"}, "ground_state": {"method": "r²SCAN", "program": "dft", "energy_above_hull_meV_per_atom": 0, "magnetic_order": "none"}, "notes_on_the_results": {"notes": ["ε∞ is 3.94 and ε₀ is 10.5, and 1/ε∞ − 1/ε₀, as a mean over directions, is 0.158. The longitudinal polar modes that screen most lie between 89 and 126 meV.", "Electrons, at a point near k = (0.4, 0.33, 0): the conductivity mass is 0.78, and α uses ⟨√m⟩² = 0.77. Summed over the polar modes, α is 1.54, and with a mean phonon of 110 meV the length √(ħ/2mω) is 6.7 Å. The polaron is bound by 174 meV, and its mass is 1.1. By another interpolation of the bands, summed over the whole zone with any other valleys, the conductivity mass is about 0.69 instead, so the polaron's mass counts as no value.", "Holes, at a point near k = (0.27, 0, 0): the conductivity mass is 1.7, and α uses ⟨√m⟩² = 1.9. Summed over the polar modes, α is 2.40, and with a mean phonon of 110 meV the length √(ħ/2mω) is 4.3 Å. The polaron is bound by 274 meV, and its mass is 3.3. With the band's anisotropy, the coupling adds to the polaron's mass, to first order, as α = 3.15 would in a round band. By direction and band, the masses run from about 0.98 to 13 or more, so one mass stands for them only roughly. So heavy a carrier, with so short a length, may really be a small polaron, which this model doesn't describe. The band is no ellipsoid, and by a rough estimate its warping could change the polaron's mass by over a fifth. None of these numbers for the holes counts as a value, since in some directions their band turns back short of the energy at which its mass is fitted, so that the fitted masses jump from one direction to the next.", "Each band within 0.12 eV of an edge is calculated out to 0.4 Å⁻¹ from it, and interpolated smoothly between the calculated directions. The conductivity mass is from the carriers' mean squared speed in those bands, by Boltzmann's weights. Their kT is set to two fifths of the phonons' energy, so that a parabolic band's current would be carried at that energy.", "For the coupling and the range of masses, a band is taken as a parabola in each direction, which understates α and the polaron's mass where it flattens further out. Where it doesn't reach the phonons' energy, the parabola is fitted where it comes nearest to that, and is rough. In the coupling, a split-off band counts by its Boltzmann factor at 300 K, or is left out if it's over 0.04 eV away and flat in some direction. A polaron's mass is the conductivity mass times the factor that Feynman's whole solution gives for the ellipsoid that best fits its band.", "The remaining notes are on the crystal's structure and ground state.", "Learned potentials relaxed some other structures of this formula and put them higher, and DFT didn't calculate them, so one may still be lower."]}, "run_times": {"this_property": ["r²SCAN DFPT Γ-point phonons, permittivity and Born charges with their ground state (12 atoms, 54 k-points, further k-points of its own for the field's response): 19 s on 16 vCPUs (Intel Xeon).", "r²SCAN single point with band energies, 2 runs (12 atoms, 54 k-points): 5 s (bands at 99 k-points) and 9 s (bands at 197 k-points) on 16 vCPUs (Intel Xeon).", "r²SCAN single point with band energies, 2 runs (12 atoms, 54 k-points, bands at 1 k-point): 7 s each on 4 vCPUs (Intel Xeon).", "Together these used 9.7 vCPU-minutes."]}}